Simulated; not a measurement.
{"title": "Diffusion of Zr through HfN, by Hf vacancies", "series": ["Guests in HfN, on the Hf site", "Zr in conducting nitrides, on a metal's site"], "method": "Plane-wave PAW DFT in our DFT code, in a neutral periodic cell of the ideal crystal, of fixed size, at 0 K, with no zero-point energy or spin–orbit coupling. The learned potential PET-OMat-S 1.0 proposed starting structures, and gives none of the values. r²SCAN relaxed them with quicker settings: a 2×2×2 k-mesh, a smearing of 0.2 eV, coarser grids, larger cores for a host's late metals, and plane waves that fade out around 390 eV. r²SCAN's energies are single points at those structures, on a 6×6×6 mesh (interpolated from a coarser one) with that cutoff at 510 eV and a search for lower electronic and magnetic states, and are extrapolated from a smearing of 0.1 eV to none. PBEsol, RPBE and optB86b-vdW gave single points on the coarse mesh, with spin only where r²SCAN has moments and with those structures stretched to each one's own lattice, and take r²SCAN's correction for the mesh.", "search": "The potential found 4 forms and tried 33 paths between them. r²SCAN then made 5 relaxations, screened the saddles that could matter by single points, and made 3 climbing-image elastic bands, from bent starts. No saddle's vibrations were calculated. The search allows one vacancy, within 5.8 Å of the guest, and at most one host atom on a wrong site, so it leaves out clusters of vacancies. This is diffusion through the perfect lattice, while in a real film grain boundaries are often much faster.", "definitions": "The migration barrier is the highest saddle of the lowest path found on which the guest can travel without end, over the defect's lowest form. The pair has to travel as a whole, so the vacancy must also get round the guest, or leave it and come back. A binding energy is positive where the two attract. The activation energies are the highest saddle over the lone guest on its site, with and without the cost of making the vacancy, and hold at low temperature while few guests are paired. But where a vacancy costs less than the binding energy, most guests on these sites are paired in equilibrium, so the one with equilibrium vacancies counts from the pair, and equals the migration barrier. Clusters aren't allowed for. A guest that prefers another sort of site has to pay that difference too. A removed host atom goes to a reservoir at either of two limits. Each is where the host meets that pure element (hexagonal close-packed Hf; N₂ gas) or, if that comes first, where the other element's vacancies cost nothing. Each method has its own limits, which are named as in r²SCAN. These are outer bounds, which ignore antisites, the host's other compounds and any that the guest would form. A relaxation volume is by how much the defect would swell a free crystal, and directions are on the conventional cell's three axes.", "known_errors": "Against measurements, the main method's activation energies with equilibrium vacancies, taken at a pure element's chemical potential or midway between the two and not at these records' narrower limits, were 51% off on average (2.25 eV, and at worst 101% too high, for Mo in MoSi₂) for 10 cases in TiC, ZrC, NbC, NiAl, MoSi₂, TiSi₂, CoSi₂ and TiN, and 9 were too high. That misses our mark for the values. The other functionals erred alike. The cell's size and the search's limits explain a part. The rest, which wasn't tested, is probably that real samples are off stoichiometry, and diffuse by clusters of defects or along boundaries. So diffusion in a real film may be many decades faster. The barrier wasn't checked apart from the other terms. In tests, a final mesh 1.6 times as dense moved 9 barriers by 0.01 eV on average (0.4% of their size, and 0.03 eV at most), and 21 vacancies' formation energies by 0.03 eV on average (1.4% of their size, and 0.13 eV at most). Cells of twice the size moved 14 barriers by 0.09 eV on average (3.0% of their size, and 0.39 eV at most), and 12 vacancies' formation energies by 0.07 eV on average (2.3% of their size, and 0.29 eV at most). VASP in our DFT code's place moved 7 barriers by 0.01 eV on average (0.3% of their size, and 0.02 eV at most), and 4 vacancies' formation energies by 0.01 eV on average (0.3% of their size, and 0.02 eV at most). The search can miss a lower path or form. Of 53 routes that a test searched again, twice as hard and with other potentials, 4 ended with a saddle or a resting form over 0.1 eV lower, and 2 with one that much higher, by up to 23% of the barrier. Binding energies are less sure in proportion. The denser mesh moved 7 of them by 0.03 eV on average (9% of their size, and 0.06 eV at most), and the larger cells moved 10 by 0.04 eV (10%, and 0.14 eV at most).", "host": {"name": "HfN", "structure": "rock salt", "space_group": "Fm-3m (225)", "r²SCAN lattice constants, Å": [4.526, 4.526, 4.526], "r²SCAN bulk modulus, GPa": 282, "supercell": "128 sites, at least 12.8 Å from their images", "formation energy, eV per atom": {"r²SCAN": -1.88, "PBEsol": -1.88, "RPBE": -1.46, "optB86b-vdW": -1.88}, "r²SCAN mean Bader charges, e": {"Hf": 2.02, "N": -2.02}, "r²SCAN chemical potentials, in eV from the pure elements'": {"Hf-rich (where N vacancies cost nothing)": {"Hf": -0.43, "N": -3.33}, "N-rich (where Hf vacancies cost nothing)": {"Hf": -1.31, "N": -2.44}}}, "values": {"migration barrier, eV": {"r²SCAN": 4.74, "PBEsol": 4.9, "RPBE": 4.43, "optB86b-vdW": 4.77}, "vacancy's formation energy, eV": {"against pure Hf": {"r²SCAN": 1.31, "PBEsol": 2.24, "RPBE": 1.14, "optB86b-vdW": 1.97}, "Hf-rich (where N vacancies cost nothing)": {"r²SCAN": 0.89, "PBEsol": 1.9, "RPBE": 0.77, "optB86b-vdW": 1.66}, "N-rich (where Hf vacancies cost nothing)": {"r²SCAN": 0.0, "PBEsol": 0.0, "RPBE": 0.0, "optB86b-vdW": 0.0}}, "activation energy with equilibrium vacancies, eV": {"Hf-rich (where N vacancies cost nothing)": {"r²SCAN": 5.63, "PBEsol": 6.8, "RPBE": 5.2, "optB86b-vdW": 6.43}, "N-rich (where Hf vacancies cost nothing)": {"r²SCAN": 4.75, "PBEsol": 4.9, "RPBE": 4.44, "optB86b-vdW": 4.78}}, "binding energy of the lowest pair, eV": {"r²SCAN": -0.01, "PBEsol": -0.01, "RPBE": -0.01, "optB86b-vdW": -0.01}, "activation energy at a fixed concentration of vacancies, eV": {"r²SCAN": 4.75, "PBEsol": 4.9, "RPBE": 4.44, "optB86b-vdW": 4.78}, "r²SCAN binding energy of a pair 5.54 Å apart, eV": -0.01, "the path's highest hop that moves the guest": {"in which": "the guest moves 3.07 Å", "its top over the lowest pair, eV": {"r²SCAN": 4.74, "PBEsol": 4.87, "RPBE": 4.43, "optB86b-vdW": 4.74}}, "directions": "That barrier is for travel in all three dimensions.", "agreement": "r²SCAN, PBEsol, RPBE and optB86b-vdW put the migration barrier from 4.43 to 4.90 eV, a spread of 10% of r²SCAN's value."}, "rates": {"about": "Each is log₁₀ of a rate in s⁻¹, as ν exp(−E/kT) with that functional's energy. ν is 5.2 THz, the frequency in a sine-shaped well of the limiting hop's r²SCAN height, length and mass. That leaves out the entropy and the number of equivalent hops, which can add two or more decades, and an error of 0.1 eV is 0.75 decades at 400 °C.", "one pair's passages over the highest saddle": {"100 °C": {"r²SCAN": -51.3, "PBEsol": -53.4, "RPBE": -47.1, "optB86b-vdW": -51.7}, "400 °C": {"r²SCAN": -22.8, "PBEsol": -24.0, "RPBE": -20.4, "optB86b-vdW": -23.0}, "800 °C": {"r²SCAN": -9.5, "PBEsol": -10.3, "RPBE": -8.1, "optB86b-vdW": -9.7}}}, "the lowest form, in r²SCAN": {"form": "The guest is on a site of Hf, 0.01 Å from its centre. Empty site: Hf (5.5 Å from the guest).", "guest's nearest atoms' distances, Å": {"N": [2.29, 2.29, 2.3, 2.3, 2.31, 2.31]}, "guest's Bader charge, e": 1.86, "guest's Bader volume, Å³": 11.6, "guest's moment, μB": 0.0, "relaxation volume, Å³": -1.9, "atoms around the guest (x y z from it, Å)": "N 0.00 2.29 0.02; N 2.29 0.00 0.02; N -0.01 -0.01 -2.30; N 0.00 0.00 2.30; N -2.31 0.00 0.00; N 0.00 -2.31 0.00; Hf 2.25 2.25 -0.06; Hf -0.01 2.25 -2.25; Hf 2.25 -0.01 -2.25; Hf -2.26 2.25 0.00; Hf 2.25 -2.26 0.00; Hf -2.26 0.00 2.27; Hf -2.26 -2.26 0.00; Hf 0.00 -2.26 2.27; Hf -2.26 0.00 -2.27; Hf 0.00 -2.26 -2.27; Hf 0.05 2.25 2.31; Hf 2.25 0.05 2.31"}, "the highest saddle, in r²SCAN": {"on a hop in which": "the guest moves 3.07 Å", "guest's nearest atoms' distances, Å": {"N": [2.02, 2.02, 2.43, 2.45]}, "guest's Bader charge, e": 1.87, "guest's Bader volume, Å³": 13.1, "guest's moment, μB": 0.0, "relaxation volume, Å³": 4.4, "atoms around the guest (x y z from it, Å)": "N 0.28 1.42 -1.41; N 0.28 -1.41 1.42; N -1.92 -1.06 -1.06; N -1.92 1.07 1.07; Hf -2.12 1.23 -1.22; Hf -2.12 -1.22 1.23; N 2.48 -1.11 -1.11; N 2.47 1.12 1.12; Hf 2.53 -1.13 1.15; Hf 2.53 1.15 -1.13"}, "path": {"about": "Energies here are r²SCAN's with the quicker settings, over form A, which is the lowest with the final ones. These hops can be repeated without end, and each round advances the guest by 1.6 Å along [1 -1 0] on average.", "forms": {"A": {"energy, eV": 0.0, "form": "The guest is on a site of Hf, 0.01 Å from its centre. Empty site: Hf (5.5 Å from the guest)."}, "B": {"energy, eV": 0.05, "form": "The guest is on a site of Hf, 0.06 Å from its centre. Empty site: Hf (3.1 Å from the guest)."}}, "hops": [{"from": "A", "to": "B", "in which": "an atom of Hf moves 3.05 Å", "top, eV": 4.84}, {"from": "B", "to": "B", "in which": "the guest moves 3.07 Å", "top, eV": 4.84}, {"from": "B", "to": "A", "in which": "an atom of Hf moves 3.05 Å", "top, eV": 4.84}]}, "run_times": ["r²SCAN relaxation of the perfect supercell, in our DFT code (128 atoms): 129 s on 16 vCPUs (AMD EPYC).", "r²SCAN single points at the full cutoff, on the fine mesh with a search for lower electronic states, and on the coarse mesh, in our DFT code, 6 runs (127 to 128 atoms): 49 to 55 s each on one H100.", "single points in PBEsol, RPBE, optB86b-vdW, in our DFT code, 2 runs (127 to 128 atoms): 206 to 272 s each on 8 vCPUs (AMD EPYC).", "relaxations of a reference crystal or molecule in each functional, in our DFT code, 8 runs (2 atoms): 7 to 22 s each on 8 vCPUs (AMD EPYC).", "a search for forms and paths with the learned potential PET-OMat-S 1.0, which only proposes structures (127 atoms): 395 s on 8 vCPUs (AMD EPYC).", "a stretch of the search for the lowest path, which is many r²SCAN relaxations and elastic bands, in our DFT code (127 atoms): 107 s on one H100.", "single points in PBEsol, RPBE, optB86b-vdW, in our DFT code, 2 runs (127 to 128 atoms): 12 to 35 s each on one H100.", "a search for single sites' forms with the learned potential PET-OMat-S 1.0, which only proposes structures, 2 runs (127 to 128 atoms): 50 to 274 s each on 4 vCPUs (Intel Xeon).", "r²SCAN relaxations of one site, in our DFT code, 2 runs (127 to 128 atoms): 121 to 207 s each on 8 vCPUs (AMD EPYC, AMD EPYC 9755).", "r²SCAN single points at the full cutoff, on the fine mesh with a search for lower electronic states, and on the coarse mesh, in our DFT code (127 atoms): 830 s on 32 vCPUs (Intel Xeon)."]}